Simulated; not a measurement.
{"formula": "C6H7N3O3", "space_group": "P2_12_12_1", "property": "point defect", "of": {"defect": "S on O's site", "site": ["O", "4a", 0.1265, 0.4304, 0.8097]}, "method": {"name": "r²SCAN+rVV10 supercell at one k-point, searched from several starting structures in PBEsol, corrected for its size, and set against HSE06's band edges", "program": "VASP 6.6.1, with our DFT code for the band edges and the permittivity, and pydefect 0.10.1 for the correction"}, "notes": ["Charges from +2 to −2 were calculated, in a supercell of 152 atoms whose images lie 9.0 Å apart. There, at one mean-value k-point, away from Γ, VASP relaxed 20 defect structures with PBEsol, and then, with r²SCAN+rVV10, the best at each charge that the defect held. A relaxation stops, often at its first step in the second functional, once it is predicted to gain under 4 meV more in the first or 8 meV in the second, and that gain is counted. One that runs out of steps may have up to 50 meV left. The size correction (after Kumagai and Oba) uses a static permittivity taken as 2.8 to 3.1 by axis. In our DFT code's perturbation theory with r²SCAN a polar vibration is too near zero in frequency to fix the permittivity, and that vibration is taken as real and very soft. Of three sites it is on the one that is lowest at a charge of 0, by 0.21 and 0.30 eV in PBEsol. Its other charges were started only there, and on another site its levels may differ.", "An electron that might trap itself beside it wasn't sought. Only the nearest neighbours are listed, so longer bonds may be left out.", "The remaining notes are on the crystal's structure and ground state.", "In a crystal of molecules, the gap in r²SCAN+rVV10 was typically 35 to 45% narrower than by G₀W₀ in our tests."], "caution": "Some of these results are doubtful; see the notes after them.", "structure": {"cell": {"a": 5.675, "b": 7.044, "c": 17.011}, "sites": [["C", "4a", 0.0541, 0.0091, 0.1188], ["C", "4a", 0.0587, 0.1445, 0.1883], ["C", "4a", 0.0552, 0.8134, 0.4147], ["C", "4a", 0.14, 0.228, 0.808], ["C", "4a", 0.1767, 0.6575, 0.27], ["C", "4a", 0.1949, 0.1344, 0.8857], ["H", "4a", -0.0033, 0.9101, 0.461], ["H", "4a", 0.008, 0.1571, 0.7724], ["H", "4a", 0.0538, 0.3836, 0.3714], ["H", "4a", 0.0653, 0.1743, 0.9301], ["H", "4a", 0.2024, 0.1196, 0.2293], ["H", "4a", 0.1777, 0.6366, 0.2069], ["H", "4a", 0.2326, 0.9691, 0.1015], ["O", "4a", 0.0514, 0.6227, 0.4423], ["O", "4a", 0.1055, 0.3219, 0.148], ["O", "4a", 0.1265, 0.4304, 0.8097], ["N", "4a", -0.0277, 0.2234, 0.5324], ["N", "4a", 0.1011, 0.8298, 0.9241], ["N", "4a", 0.1868, 0.9266, 0.8715]], "relaxed_in": "r²SCAN+rVV10", "starting_structure": "a measured one from the Crystallography Open Database"}, "values": {"stable_charges": null, "transition_levels": null, "formation_energy_with_fermi_level_at_valence_band_top_eV": null, "formation_energy_with_fermi_level_in_mid_gap_eV": null}, "ground_state": {"method": "r²SCAN+rVV10", "program": "our DFT code", "energy_above_hull_meV_per_atom": 459, "magnetic_order": "none"}, "notes_on_the_results": {"notes": ["The band edges are HSE06's, by our DFT code, 5.2 eV apart. Aligned by the mean electrostatic potential, HSE06's valence-band top lies 0.64 eV below r²SCAN+rVV10's, and its conduction-band bottom 0.54 eV above r²SCAN+rVV10's, whose gap is 4.04 eV with the supercell's settings. Unless it is said below, a deep level stays put while those edges move, so its depth changes by that edge's shift.", "The defect's levels aren't settled, since at a charge of −2 a run didn't finish or didn't settle.", "The study goes on without counting those runs of the defect, so none of the numbers below is settled. That leaves no calculated state at a charge of −2, though one there may be stable. It may lie far lower, so any formation energy below may be far too high, and any charge beyond those that were calculated is a guess. As the Fermi level rises through the gap, the defect's charge goes from 0 to −1. (0/−1) lies 4.76 eV above the valence-band top and 0.45 eV below the conduction-band bottom.", "At a charge of 0, it has 2 C at 1.81 Å, where O had 2 C at 1.44 Å, and lies 0.4 Å off the site. At a charge of −1, with one unpaired electron and 89% of the atoms' spin on one S and two N, it has 1 N at 1.64 Å, where O had 2 C at 1.44 Å (of which 2 C are now 2.91 to 3.17 Å away), and lies 1.5 Å off the site, and 6 H atoms have moved 0.5 to 0.7 Å off their sites.", "Formation energy, not settled: −0.38 eV with the Fermi level in mid-gap (−0.38 eV at the valence-band top and −0.83 eV at the conduction-band bottom), with chemical potentials, counted from the elements at 0 K, of −0.14 eV for S and −2.23 eV for O, in equilibrium with elemental C, solid C₃H₃O₃N₃ from the Materials Project, solid NH₄CH₂O₂N from the Materials Project, solid NH₄HCO₃ from the Materials Project and solid (NH₄)₂SO₄ from the Materials Project. By these energies the crystal can't form from H₂, N₂ and O₂ at 1000 K and 1 bar (−0.71 eV for H, −1.03 eV for N and −1.10 eV for O), so, of the growths that its competing phases allow, the one that needs the least of those gases is taken, whether or not it is the best. Where the energy is below zero, the defect would form until it had moved the Fermi level. These energies put the crystal 458 meV per atom above its competing phases of other formulas, so it is taken as level with them, which narrows the chemical potentials' range or fixes them.", "At a charge of −1 the defect can capture a hole from the valence-band top, which frees 4.76 eV. Its luminescence isn't settled, since its levels aren't, so these numbers are only for information. The atoms then move, by 10.3 amu^½ Å in mass-weighted distance, and give 2.44 eV to phonons, so the emission peaks at 2.32 eV. Of that relaxation, 0.06 eV is the correction for the cell's size, mostly for the ions' polarisation beyond it. The motion and its forces are only those within the cell. By the forces that set off that motion, the phonons' mean energy is 34 meV, and so the Huang–Rhys factor is 71. That makes the band 0.68 eV wide at half its height in the cold, and 0.89 eV at 300 K. The two states' parabolas cross 0.55 eV up, which is the classical barrier to capture without light. Any error in HSE06's gap passes into these energies.", "At a charge of −2 at least one starting structure didn't settle, or rearranged the whole cell, and is left out.", "The remaining notes are on the crystal's structure and ground state.", "The crystal's relaxation moved far from the starting structure.", "Its volume ends 8% smaller than in the measured structure from which it began. The calculation leaves out thermal and zero-point expansion."], "on_the_method": {"known_error": "This sort of defect wasn't checked systematically, but donors' levels deeper than 0.1 eV were 0.4 eV from measured ones on average, and anion vacancies' 0.6 eV; formation energies were 0.5 eV off for Schottky and Frenkel pairs, nearly all in halides, and a like calculation of neutral oxygen vacancies was 0.8 eV off."}}, "run_times": {"this_property": ["Our DFT code, r²SCAN single point (76 atoms, 12 k-points): 41 s on 4 vCPUs (Intel Xeon).", "Our DFT code, r²SCAN single point (76 atoms, 64 k-points): 64 s on 16 vCPUs (Intel Xeon).", "Our DFT code, r²SCAN single point with band energies, 4 runs (76 atoms): from 15 s (12 k-points, bands at 6 k-points) to 32 s (12 k-points, bands at 17 k-points) on 16 vCPUs (Intel Xeon), summing to 92 s.", "Our DFT code, HSE06 single point with band energies (76 atoms, 8 k-points, bands at 1 k-point): 2.8 min on 16 vCPUs (Intel Xeon).", "Our DFT code, r²SCAN DFPT Γ-point phonons, permittivity and Born charges with their ground state (76 atoms, 12 k-points, further k-points of its own for the field's response): 4.0 min on 16 vCPUs (Intel Xeon).", "pydefect, finite-size charge corrections, 18 runs: 2 to 4 s each on 4 vCPUs (AMD EPYC), summing to 46 s.", "Its runs, timed or not, include those on the perfect crystal, and any on an element, but not those behind its hull of competing phases."]}}